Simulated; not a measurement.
{"formula": "YPt3", "space_group": "P6_3/mmc", "property": "relaxed structure and formation energy", "method": {"name": "r²SCAN", "program": "our DFT code", "known_error": "On alloys and other crystals with few anions or none in our tests, it missed measured formation enthalpies by 0.05 eV per atom and volumes by 1.5% on average. Its competing phases and elements may have used any of our builds. Put on one zero, their energies agreed within 0.13 meV per atom in nine of ten, but about one magnetic run in fifty ended in another state."}, "notes": ["A learned potential took the relaxation's first steps, and DFT finished it. No distortion of lower symmetry was looked for, except any that an order of spins or orbitals brings, so the crystal may be unstable against one.", "The values with spin–orbit coupling rest on a further run, with no atom moved. All the others leave it out. In our tests on six compounds, our DFT code and VASP differed by 0.01 eV per atom on average in the coupling's effect on the formation energy.", "The hull is built from a list of measured and predicted phases of these elements, in the same method. Most of those were relaxed by a learned potential and then loosely by DFT, which in a few left the potential's cell as it was.", "In our tests the cohesive energies of 22 transition metals missed by 0.4 eV per atom on average, and a compound carries its elements' errors in proportion.", "The states at the Fermi level are averaged over about 0.1 eV.", "A label such as Y1 counts that element's sites, in the structure's order.", "The formation energy is relative to hcp Y (ferromagnetic in r²SCAN, unlike the real metal; the moments lower that metal by about 40 meV per Y atom) and fcc Pt."], "values": {"formation_energy_eV_per_atom": -1.035, "energy_above_hull_meV_per_atom": 22, "cohesive_energy_eV_per_atom": 6.33, "band_gap_eV": 0.0, "states_at_fermi_level_per_eV_per_atom": 0.83, "unenhanced_sommerfeld_coefficient_mJ_per_K2_per_mol_of_atoms": 1.96, "density_g_per_cm3": 16.19, "volume_Å3_per_atom": 17.29, "magnetic_order": "none", "formation_energy_with_spin_orbit_eV_per_atom": -0.99, "band_gap_with_spin_orbit_eV": 0.0, "states_at_fermi_level_with_spin_orbit_per_eV_per_atom": 0.85, "dimensions_of_bonding": 3, "is_polar": false, "nearest_neighbours_Å": {"Pt–Pt": 2.74, "Y–Pt": 2.9}, "neighbours": {"Y1": "12 Pt (6 at 2.90 and 6 at 2.96 Å) [cuboctahedron]", "Y2": "12 Pt at 2.90 Å [anticuboctahedron]", "Pt1": "8 Pt (4 at 2.88 and 4 at 2.90 Å) and 4 Y at 2.90 Å [cuboctahedron]", "Pt2": "8 Pt (2 at 2.74, 4 at 2.88 and 2 at 3.06 Å) and 4 Y (2 at 2.90 and 2 at 2.96 Å) [anticuboctahedron]"}, "lowest_mixture_of_other_formulas": [{"formula": "YPt4", "space_group": "C2/m", "share_of_atoms": 0.625, "formation_energy_eV_per_atom": -0.865, "structure_is_by_analogy": true}, {"formula": "YPt2", "space_group": "Cmcm", "share_of_atoms": 0.375, "formation_energy_eV_per_atom": -1.216, "structure_is_from": "our own calculations"}], "energy_above_that_mixture_meV_per_atom": -39}, "measured": ["Measured on YPt3 (Pm-3m): formation enthalpy -348 kJ/mol, or -0.901 eV per atom (give or take 0.021, by direct synthesis calorimetry).", "Measured on YPt3 (Pm-3m): formation enthalpy -347.6 kJ/mol (direct synthesis calorimetry).", "Measured on YPt3 (Pm-3m): formation enthalpy -347.6 kJ/mol, or -0.9007 eV/atom (direct synthesis calorimetry).", "Measured on YPt3 (Pm-3m): volume 16.93 Å³/atom (diffraction).", "Measured on YPt3 (Pm-3m): volume 16.84 Å³/atom (diffraction)."], "structure": {"cell": {"a": 5.802, "c": 9.487}, "sites": [["Y", "2a", 0, 0, 0], ["Y", "2c", "1/3", "2/3", 0.25], ["Pt", "6g", 0.5, 0, 0], ["Pt", "6h", 0.8241, 0.6482, 0.25]], "relaxed_in": "r²SCAN", "before_relaxation": {"source": "a calculated one from the Alexandria database", "space_group": "P6_3/mmc", "cell": {"a": 5.849, "c": 9.553}, "sites": [["Y", "2a", 0, 0, 0], ["Y", "2c", "1/3", "2/3", 0.25], ["Pt", "6g", 0.5, 0, 0], ["Pt", "6h", 0.8243, 0.6486, 0.25]]}}, "notes_on_the_results": {"notes": ["The crystal lies 22 meV per atom above another structure of this formula, a measured one (COD 1537937) in space group Pm-3m. That structure has a formation energy of −1.057 eV per atom and 17.2 Å³ per atom, and is listed with 4 atoms in its primitive cell. On its own mesh of k-points, that structure's gap is zero in r²SCAN.", "The YPt₂ in the mixture lies 45 meV per atom below a measured form, which is in space group Fd-3m (COD 2310882).", "No lower state came from starting with parallel or opposed spins."]}, "run_times": {"relaxation_and_ground_state": ["The learned potential PET-MAD, first guess at the structure, which DFT may not use (16 atoms): 10 s on 4 vCPUs (AMD EPYC).", "Our DFT code, r²SCAN single point, 12 runs (16 atoms): from 17 s (144 k-points, light settings) to 76 s (486 k-points) on 4 vCPUs (Intel Xeon), summing to 9.2 min.", "Our DFT code, r²SCAN single point, 6 runs (16 atoms, 144 k-points, spin-polarised, light settings): 16 to 44 s each on 16 vCPUs (Intel Xeon), summing to 2.8 min.", "Our DFT code, r²SCAN relaxation (16 atoms, 196 k-points, 5 steps): 14 s on 16 vCPUs (Intel Xeon).", "Our DFT code, r²SCAN single point with band energies (16 atoms, 245 k-points, bands at 90 k-points): 29 s on 16 vCPUs (Intel Xeon).", "Our DFT code, r²SCAN single point with density of states (16 atoms, 75 k-points, 600-point k-mesh for the density of states): 10 s on 16 vCPUs (Intel Xeon).", "Our DFT code, r²SCAN+SOC single point with density of states (16 atoms, 75 k-points, 600-point k-mesh for the density of states): 56 s on 16 vCPUs (Intel Xeon).", "Together these used 1.9 vCPU-hours."]}}